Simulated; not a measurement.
{"formula": "La2CuO4", "space_group": "Cmce", "property": "orbital make-up of the electronic states", "method": {"name": "r²SCAN, with Löwdin's projections of the states", "program": "our DFT code", "known_error": "In our tests on 61 crystals, our DFT code and VASP agreed within 0.05 eV on a centre and 1 point on a share nine times in ten, but another choice of orbitals often changes a share by 10 to 60% of itself, and typically moves a centre by 0.1 eV, or by 0.3 for an early metal's d and 0.7 for a metal's p."}, "notes": ["Our DFT code projects the states on free atoms' orbitals, made orthogonal by Löwdin's method, and our own script averages over energy, so counts and shares are approximate.", "A shell's centre is the mean energy of the middle 80% of its filled states, over all its element's atoms, and its marks are the means around their 10% and 90% points. Its count includes its share of the bonds, so a formally empty shell has one too.", "What a shell has below the lowest energy that is counted, as in the 2s bands of N, O and F, is left out, so its count can be short.", "Energies are from the valence-band top, and states are counted down to −12 eV. A shell may have gaps between its marks, so its centre is a mean and needn't be a level. Weight in a distant band can pull a mark far out, and the centre too.", "The shares of the highest filled and the lowest empty state are means over any states that are degenerate with them. Those within 0.3 eV can differ, since a flatter band nearby can outweigh that state.", "The rest of the states lies in shells that aren't named, such as most elements' outer s, or in no orbital, as between the atoms. Most metals' empty p shells aren't projected on, so their neighbours' counts and shares take in part of that weight.", "The d shell of La is wide enough to take in part of the neighbours' states, so its weight in the filled states can be too high.", "The f shell of La is empty in the free atom, so its count is mixed in from other states, and its weight in the filled states depends much on the projection.", "The remaining notes are on the crystal's structure and ground state.", "A real form can lie above another if it is made at high pressure or temperature. DFT can also misrank two forms, as r²SCAN puts rutile above anatase, and hcp Co above bcc.", "r²SCAN can choose the wrong magnetic order, or give one to a crystal that really has none."], "caution": "The crystal's structure or ground state is in some doubt; see the notes after the results.", "values": {"filled_shells": {"La 5d": {"electrons_per_atom": 1.2, "centre_eV": -3.46, "lower_mark_eV": -5.1, "upper_mark_eV": -1.9}, "La 4f": {"electrons_per_atom": 0.2, "centre_eV": -2.56, "lower_mark_eV": -4.4, "upper_mark_eV": -1.2}, "Cu 3d": {"electrons_per_atom": 9.2, "centre_eV": -2.49, "lower_mark_eV": -5.2, "upper_mark_eV": -0.8}, "O 2p": {"electrons_per_atom": 4.9, "centre_eV": -3.13, "lower_mark_eV": -5.4, "upper_mark_eV": -1.3}}, "shares_within_0.3_eV_of_the_valence_band_top_percent": {"Cu 3d": 46, "O 2p": 45, "La 5d": 2, "La 4f": 1, "the rest": 7}, "shares_within_0.3_eV_of_the_conduction_band_bottom_percent": {"Cu 3d": 61, "O 2p": 25, "La 5d": 1, "La 4f": 1, "the rest": 11}, "shares_of_the_highest_filled_state_percent": {"O 2p": 58, "Cu 3d": 38, "the rest": 4}, "shares_of_the_lowest_empty_state_percent": {"Cu 3d": 62, "O 2p": 22, "La 4f": 1, "La 5d": 1, "the rest": 13}}, "structure": {"cell": {"a": 5.313, "b": 13.168, "c": 5.447}, "sites": [["La", "8f", 0, 0.1389, 0.4888], ["Cu", "4a", 0, 0, 0], ["O", "8e", 0.25, 0.4911, 0.25], ["O", "8f", 0, 0.1858, 0.0508]], "relaxed_in": "r²SCAN", "starting_structure": "a measured one from the Crystallography Open Database"}, "ground_state": {"method": "r²SCAN", "program": "our DFT code", "energy_above_hull_meV_per_atom": 25, "magnetic_order": "antiferromagnetic"}, "notes_on_the_results": {"notes": ["The remaining notes are on the crystal's structure and ground state.", "The crystal lies 25 meV per atom above another structure of this formula, one from the Materials Project in space group I4/mmm.", "Without a U, the gap in r²SCAN of a compound with moments on an open d shell can be several times too narrow."]}, "run_times": {"this_property": ["Our DFT code, r²SCAN single point with density of states (14 atoms, 6×6×6 k-mesh, 1,210-point k-mesh for the density of states, spin-polarised): 62 s on 16 vCPUs (AMD EPYC)."]}}